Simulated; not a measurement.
{"material": "amorphous Si₅₈B₂₁Ca₂₁ oxynitride with 29% N", "nominal_atomic_percent": {"B": 8.5, "Ca": 8.5, "N": 17.27, "O": 42.27, "Si": 23.47}, "how_its_cells_were_made": "The learned potential PET-MAD-S 1.6 cooled 6 melts of about 100 atoms (starting temperature 3900 to 4300 K) at 110 to 120 K/ps, with its pressure corrected to DFT's, to 45% of their starting temperature, and then to 300 K in a few ps. VASP, in r²SCAN+rVV10 without spin, then relaxed each glass's atoms and volume at 0 K. Springs kept the hot anions from pairing. So fast a quench leaves more disorder than a real glass has, and the composition may really crystallise or unmix.", "cell": "Number 6 of 6. One cell's values scatter about the glass's.", "atoms_in_the_cell": {"B": 9, "Ca": 8, "N": 17, "O": 42, "Si": 23}, "structure": {"method": "A learned potential's quench, last relaxed in r²SCAN+rVV10 by our DFT code.", "cubic_cell_side_angstrom": 10.668, "positions_angstrom": {"B": [[9.1, 6.49, 9.85], [7.33, 10.15, 9.52], [4.19, 1.27, 5.97], [3.86, 0.07, 10.09], [1.43, 0.38, 9.65], [4.9, 5.92, 4.25], [9.68, 0.11, 9.53], [2.19, 4.03, 0.07], [9.25, 3.11, 1.62]], "Ca": [[0.73, 8.75, 0.61], [2.11, 5.6, 5.66], [5.11, 8.94, 1.42], [6.49, 1.84, 0.43], [5.73, 5.13, 10.1], [2.53, 1.02, 1.88], [8.37, 1.48, 7.28], [2.62, 2.47, 8.48]], "N": [[6.12, 5.65, 7.8], [4.52, 1.29, 7.38], [4.41, 5.16, 3.05], [1.11, 5.09, 7.72], [0.18, 0.1, 10.27], [8.62, 6.37, 3.93], [10.29, 4.29, 5.33], [4.83, 9.4, 6.11], [2.63, 0.8, 10.27], [9.94, 3.08, 8.19], [1.68, 4.8, 3.61], [2.88, 0.65, 5.54], [5.76, 7.06, 4.31], [6.65, 10.45, 8.36], [5.17, 1.62, 4.99], [6.75, 3.02, 6.83], [4.15, 10.22, 3.37]], "O": [[8.38, 0.39, 9.96], [8.08, 6.8, 9.02], [0.28, 6.84, 5.36], [6.65, 0.59, 2.87], [9.19, 3.2, 0.25], [4.06, 9.86, 8.97], [1.0, 3.51, 10.34], [3.44, 6.27, 7.67], [7.27, 8.89, 4.42], [2.96, 4.66, 9.76], [2.73, 3.78, 1.3], [2.93, 8.74, 0.79], [7.01, 7.94, 6.8], [7.23, 9.14, 10.56], [4.66, 6.92, 0.14], [10.34, 9.07, 4.35], [2.39, 6.32, 1.48], [1.48, 2.82, 6.48], [1.51, 0.4, 8.21], [0.68, 8.9, 6.83], [9.32, 7.43, 0.2], [6.38, 3.74, 4.0], [2.02, 7.03, 9.71], [9.31, 9.23, 1.84], [0.16, 0.66, 5.98], [4.2, 3.82, 7.4], [1.04, 2.2, 4.0], [9.88, 5.4, 9.85], [5.63, 2.89, 9.38], [8.19, 2.39, 2.12], [7.19, 7.72, 1.99], [4.86, 0.23, 0.34], [7.88, 1.85, 4.84], [4.69, 2.27, 2.52], [9.43, 0.58, 3.38], [4.38, 5.48, 5.47], [1.02, 10.14, 2.41], [10.19, 3.62, 2.44], [6.17, 3.98, 1.28], [8.76, 5.97, 6.69], [2.34, 8.59, 4.87], [9.65, 10.42, 8.14]], "Si": [[2.23, 5.78, 8.67], [7.38, 7.38, 3.64], [5.11, 0.92, 3.44], [4.7, 5.37, 7.09], [0.19, 3.88, 7.0], [3.52, 9.8, 4.9], [5.07, 10.3, 7.76], [5.42, 3.82, 2.66], [6.51, 2.69, 5.25], [10.25, 9.94, 3.0], [0.75, 8.38, 5.29], [8.05, 1.32, 3.33], [9.5, 5.9, 5.23], [2.79, 5.05, 2.43], [0.42, 3.76, 3.82], [7.47, 6.54, 7.5], [8.23, 8.41, 0.95], [6.12, 8.38, 5.51], [10.15, 3.79, 9.7], [3.12, 7.24, 0.32], [1.44, 1.55, 5.44], [5.45, 2.73, 7.8], [0.37, 10.4, 7.3]]}}, "density": {"method": "The volume that VASP's r²SCAN+rVV10 gave after the learned potential's quench.", "known_error": "It was 4% from the measured density (root mean square) in 45 oxide glasses and dense films.", "g_per_cm3": 2.7}, "thermal_conductivity": {"method": "Calculated by the harmonic theory of Allen and Feldman, in r²SCAN+rVV10 without spin, by our plane-wave PAW DFT code. That relaxed the cell's atoms again at its volume, to 0.003 eV/Å, and found its force constants by perturbation theory, at 500 eV and Γ. They were interpolated to 4×4×4 wavevectors, with the long-ranged forces of the Born charges. A mode's diffusivity sums its couplings to the others by the heat flux, and we gave that sum's delta function a Gaussian's standard deviation of 1.6 meV, which is four spacings of the lower half of the modes. The modes have Bose–Einstein statistics, and the structure is frozen at every temperature. Anharmonicity, the long free paths of sound waves, any electrons' heat and a film's interfaces are left out.", "known_error": "It usually reads low, and it failed its check on films. For about 55 bulk oxide glasses at room temperature, it gave a median 0.8 of the measured value, and 0.65 to 1.1 for eight in ten. About a quarter of those were measured as diffusivities, which we multiplied by our own heat capacities. For 19 oxide and nitride films the median was 0.8 too, but that range was 0.5 to 1.6, and it predicted the changes between one laboratory's films no better than assuming none. In–Zn and In–Ga–Zn oxides read 0.45 to 0.75, and no oxide of Hf or Zr could be checked. Other temperatures are nearly unchecked, and the cold values can be much lower still, as Si₃N₄'s was at 100 K.", "at_300_k_w_per_m_k": 0.891, "along_x_y_and_z_at_300_k_w_per_m_k": [0.914, 0.687, 1.07], "by_temperature_w_per_m_k": {"100 K": 0.417, "150 K": 0.598, "200 K": 0.727, "250 K": 0.821, "300 K": 0.891, "400 K": 0.988, "500 K": 1.05, "600 K": 1.09}}, "dielectric_response": {"method": "Perturbation theory in r²SCAN+rVV10 by our DFT code, on a shifted 2×2×2 mesh, with the ions' part from the harmonic modes at Γ. One soft mode can dominate that part in a cell.", "known_error": "These weren't themselves checked against measurements. In 356 oxide cells both constants were a median 2% above those of a method in VASP, whose static constant erred by about 25% against measured oxides. That one was 1.6 to 1.8 times too high for five of nine films with much La or Zr, and only 0.4 to 0.6 of the four highest measured constants, those of Nb₂O₅, SrTa₂O₆, LaLuO₃ and a bismuth borate.", "electronic_dielectric_constant": 2.92, "static_dielectric_constant": 7.43, "mean_born_charges_e": {"B": 2.23, "Ca": 2.38, "N": -2.13, "O": -1.82, "Si": 3.2}}, "run_times": ["r²SCAN+rVV10 relaxation, perturbation theory with a field and Allen–Feldman sums in our DFT code (99 atoms): 380 s on 16 vCPUs (AMD EPYC)."]}